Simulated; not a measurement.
{"formula": "LiTaO3", "space_group": "Pnma", "property": "Seebeck coefficient against doping and temperature", "of": {"carriers": "holes"}, "method": {"name": "Boltzmann equation at a constant relaxation time, on HSE06's bands with spin–orbit coupling, as our own script fitted them to its levels and r²SCAN's", "program": "The DFT code and BoltzTraP2 26.3.1", "known_error": "In our only tests with gaps over 1 eV in r²SCAN, on three oxides and TiCoSb, whose gaps reach 2.2 eV, it fell short of all 14 measured coefficients, typically by a third. Our checks add no k-points between the lines that a note describes, so a value can occasionally be off by several times what they show, above all where many bands cross near an edge, as in a supercell."}, "notes": ["Each mass is that of one parabolic band with as many holes and the same conductivity or Seebeck coefficient.", "While one sign of carrier conducts, the coefficient depends on how the relaxation time changes with energy, and not on its length. The second set of values has scattering in proportion to the density of states, which in doped crystals missed measurements by more, nearly always falling short, and sometimes had the wrong sign.", "Doping only moves the Fermi level in the static crystal's bands, which is crude at 10²¹ per cm³. Phonon drag and polarons are left out, and whether the crystal can be so doped or so heated isn't calculated.", "The remaining notes are on the crystal's structure and ground state.", "In a wide-gap oxide of Ti, V, Nb, Ta, Mo or W, the gap in r²SCAN is typically 0 to 15% below the measured edge of absorption, by our tests."], "caution": "Some of these results are doubtful; see the notes after them.", "structure": {"cell": {"a": 5.076, "b": 8.499, "c": 4.702}, "sites": [["Li", "4a", 0, 0, 0], ["Ta", "4c", 0.0564, 0.25, 0.4431], ["O", "4c", 0.3917, 0.25, 0.6924], ["O", "8d", 0.2022, 0.6023, 0.7068]], "relaxed_in": "r²SCAN", "starting_structure": "a calculated one from the Materials Project"}, "values": {"net_doping_per_cm3": [1e+18, 1e+19, 1e+20, 1e+21], "seebeck_coefficient_microvolt_per_K": {"300 K": [701, 504, 310, 146], "600 K": [794, 595, 398, 205], "900 K": [833, 634, 436, 239]}, "seebeck_coefficient_with_scattering_by_density_of_states_microvolt_per_K": {"300 K": [624, 426, 234, 98], "600 K": [750, 552, 356, 183], "900 K": [807, 609, 412, 222]}, "seebeck_coefficient_by_axis_microvolt_per_K": {"a": {"300 K": [716, 518, 325, 158], "600 K": [805, 606, 408, 213], "900 K": [839, 640, 442, 243]}, "b": {"300 K": [672, 474, 279, 104], "600 K": [755, 557, 359, 170], "900 K": [811, 612, 415, 224]}, "c": {"300 K": [658, 460, 265, 96], "600 K": [740, 542, 344, 155], "900 K": [794, 596, 398, 208]}}, "conductivity_over_relaxation_time_1e18_per_ohm_m_s": {"300 K": [0.0098, 0.098, 0.97, 9.6], "600 K": [0.0093, 0.093, 0.93, 9.1], "900 K": [0.0089, 0.089, 0.89, 8.7]}, "conductivity_over_relaxation_time_by_axis_1e18_per_ohm_m_s": {"a": {"300 K": [0.022, 0.22, 2.2, 23], "600 K": [0.023, 0.23, 2.3, 23], "900 K": [0.023, 0.23, 2.3, 23]}, "b": {"300 K": [0.0021, 0.02, 0.2, 1.6], "600 K": [0.0014, 0.014, 0.14, 1.2], "900 K": [0.0012, 0.012, 0.12, 1.1]}, "c": {"300 K": [0.0058, 0.058, 0.55, 4.0], "600 K": [0.0036, 0.036, 0.35, 2.9], "900 K": [0.0027, 0.027, 0.27, 2.4]}}, "fermi_level_below_the_valence_band_top_eV": {"300 K": [-0.14, -0.08, -0.02, 0.07], "600 K": [-0.34, -0.22, -0.1, 0.03], "900 K": [-0.56, -0.39, -0.21, -0.01]}, "conductivity_mass_in_electron_masses": {"300 K": [2.9, 2.9, 2.9, 3.0], "600 K": [3.0, 3.0, 3.0, 3.1], "900 K": [3.2, 3.2, 3.2, 3.2]}, "seebeck_mass_in_electron_masses": {"300 K": [5.0, 5.0, 5.1, 5.9], "600 K": [5.1, 5.1, 5.1, 5.0], "900 K": [4.6, 4.6, 4.6, 4.5]}, "highest_power_factor_over_relaxation_time_1e10_W_per_m_K2_s": {"300 K": 20, "600 K": 38, "900 K": 50}, "doping_at_that_power_factor_per_cm3": {"300 K": 1e+21, "600 K": 1e+21, "900 K": 1e+21}, "seebeck_coefficient_at_that_power_factor_microvolt_per_K": {"300 K": 146, "600 K": 205, "900 K": 239}, "gap_of_these_bands_eV": 4.27}, "ground_state": {"method": "r²SCAN", "program": "dft", "energy_above_hull_meV_per_atom": 111, "magnetic_order": "none"}, "notes_on_the_results": {"notes": ["The bands are r²SCAN's, corrected by a fit to HSE06's own levels at 38 k-points. Near the edges the fit misses a point that is left out of it by about 2 meV, on average.", "The bands have a gap of 4.27 eV, against a gap of 3.18 eV in r²SCAN with spin–orbit coupling.", "Within 0.3 eV of their top, the valence bands have maxima at Γ (one valley), at the zone-boundary point k = (0, 0.5, 0) (one valley, 0.05 eV lower) and at a point near k = (0, 0, 0.3) (2 valleys, 0.29 eV lower). Here k is in the reciprocal axes of the conventional cell. Valleys with a barrier of under 15 meV between them count as one. Where two bands cross, the interpolation can make the crossing look like a valley.", "The sums count the calculated bands' states within 1.2 eV of the band edges, with BoltzTraP2's limit on the Fermi function's argument (fd._FD_XMAX) set to 60. For the second set, our script finds the mean squared velocity at each energy in bins of 0.005 meV, on up to eight randomly shifted k-meshes.", "BoltzTraP2 interpolated the bands from 324 k-points that symmetry leaves distinct, and misses further points near the edges by about 1 meV. The crystal's lattice planes lie up to 8.5 Å apart, so each k-point near a band edge was put on a line of 12 across the zone, at right angles to those planes. As a check, the sums were repeated with lines of half as many, and with a Fourier series that is smoother from one line to the next, each time with other random shifts. That changes the given tables of Seebeck coefficients and conductivities by 3% or less, with a coefficient's size taken as at least 86 μV/K and at most 500.", "The values without an axis are for grains of all orientations side by side. It can conduct under 5% as well along b as it does at best, so the coefficient there is of little use.", "The highest power factor is sought among the dopings of 10¹⁷ to 10²¹ per cm³ that give the coefficient the carriers' own sign, and leave the Fermi level within 0.5 eV of the gap. At 300, 600 and 900 K it is still rising at one of those limits.", "The remaining notes are on the crystal's structure and ground state.", "The crystal lies 111 meV per atom above another structure of this formula, a measured one (COD 2101846) in space group R3c."]}, "run_times": {"this_property": ["r²SCAN+SOC single point with band energies, 6 runs (20 atoms, 48 k-points): from 10 s (bands at 4 k-points) to 64 s (bands at 104 k-points) on 16 vCPUs, summing to 3.0 min.", "Gaussian-process model of a hybrid's correction to the bands, 3 runs: 1 to 2 s each on 4 vCPUs (AMD EPYC), summing to 5 s.", "HSE06+SOC single point with band energies, 2 runs (20 atoms, 18 k-points, light settings): 2.0 min (bands at 18 k-points) and 2.1 min (bands at 12 k-points) on 16 vCPUs (AMD EPYC).", "BoltzTraP2, band interpolation and Boltzmann transport, 3 runs (20 atoms, 14 bands): from 19 s to 22 s (both of those: 324 irreducible k-points) on 4 vCPUs (AMD EPYC), summing to 62 s.", "BoltzTraP2, band interpolation and search for valleys (20 atoms, 14 bands, 122 irreducible k-points): 2 s on 4 vCPUs (AMD EPYC).", "Together these used 2.0 vCPU-hours."]}}